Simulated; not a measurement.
{"formula": "Y3ScC2Te2", "space_group": "P3m1", "property": "Bader charges", "method": {"name": "r²SCAN, with Bader's analysis of the density", "program": "our DFT code", "known_error": "In our tests on over 100 crystals, our DFT code's and VASP's mean charges of an element differed by 0.01 e in the median, and by about 0.3 e at most, in perchlorates, where our DFT code's match a calculation with all the electrons."}, "notes": ["Sites are numbered by element in the order of the structure's list, and are given only where an element's atoms differ by 0.05 e or more.", "A Bader charge is not an oxidation state: in a salt it's usually smaller, and in an alloy it also counts how the atoms share the space.", "Our own script averages the atoms' charges, and gives any maximum of the density on a bond between two like atoms of a non-metal or metalloid to those atoms.", "Electrons between the atoms, as in an electride, count as an atom's unless the density has a maximum there.", "The values leave out spin–orbit coupling."], "values": {"mean_charges_e": {"Y": 1.8, "Sc": 1.72, "C": -2.28, "Te": -1.29}, "charges_of_unlike_sites_e": {"C1": -2.31, "C2": -2.25}, "mean_basin_volumes_Å3": {"Y": 15.0, "Sc": 11.1, "C": 22.0, "Te": 35.5}}, "structure": {"cell": {"a": 3.793, "c": 13.735}, "sites": [["Y", "1a", 0, 0, 0], ["Y", "1a", 0, 0, 0.3212], ["Y", "1b", "1/3", "2/3", 0.5131], ["Sc", "1b", "1/3", "2/3", 0.8198], ["C", "1c", "2/3", "1/3", 0.4175], ["C", "1c", "2/3", "1/3", 0.906], ["Te", "1a", 0, 0, 0.6749], ["Te", "1b", "1/3", "2/3", 0.1608]], "relaxed_in": "r²SCAN", "starting_structure": "a calculated one from the Open Quantum Materials Database"}, "ground_state": {"method": "r²SCAN", "program": "our DFT code", "energy_above_hull_meV_per_atom": 38, "magnetic_order": "none"}, "run_times": {"this_property": ["Our DFT code, r²SCAN single point with Bader charges (8 atoms, 676 k-points): 25 s on 4 vCPUs (AMD EPYC)."]}}